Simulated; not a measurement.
{"formula": "La5B4N9", "space_group": "Pbcm", "property": "lattice thermal conductivity", "of": {"temperature_K": 600}, "method": {"name": "the phonons' Boltzmann equation with three-phonon, four-phonon and isotope scattering, and wave-like tunnelling between branches, on forces from r²SCAN", "program": "The DFT code, phono3py 4.13 and FourPhonon 1.3, with our own scripts for the force constants", "known_error": "In our test of r²SCAN near 300 K on 7 crystals with such strongly damped phonons, it was typically a factor of 1.4 from the measured value, and mostly too low."}, "notes": ["The crystal is taken as perfectly ordered, and any mixing of its elements on one kind of site, as in a solid solution, would usually lower the conductivity, and greatly if their masses differ widely.", "The conductivity is a mean over directions, for the perfect lattice as it is at 0 K, whether or not that survives to this temperature.", "The force constants were fitted to the forces in 36 randomly displaced supercells, with Born charges found by perturbation theory with r²SCAN.", "The strongest bonds set the cubic forces' share, which says little of a loosely held atom.", "The carriers' medians are weighted by the heat that each mode carries, and that of the free path needn't be the product of the other two. These medians follow whichever modes still carry the heat, so more scattering can raise them.", "Branches are counted from the lowest at each wavevector.", "The phonons' mesh has 45 wavevectors, and a listed mode's share of the heat is that of all its equivalent wavevectors together. The modes nearest Γ also stand for the longer waves that the mesh misses, so their shares, and those of the lowest frequencies, depend on the mesh. The four-phonon rates are sampled at random, so the lifetime and share of a mode that is scattered mostly that way can be far off.", "Tunnelling between branches is in the conductivity, and is left out of the shares of the heat and of the medians.", "An element's sites are numbered in the order in which the structure lists them.", "Wavevectors q are in the reciprocal axes of the conventional cell.", "The remaining notes are on the crystal's structure and ground state.", "The gap in r²SCAN is typically 20 to 30% too narrow, by our tests."], "caution": "Some of these results are doubtful; see the notes after them.", "values": {"conductivity_W_per_m_K": 1.2, "conductivity_by_axis_W_per_m_K": {"a": 1.1, "b": 1.2, "c": 1.3}, "isotopically_pure_conductivity_W_per_m_K": 1.2, "conductivity_in_100_nm_grains_W_per_m_K": 1.1, "conductivity_by_axis_within_one_100_nm_grain_W_per_m_K": {"a": 1.0, "b": 1.1, "c": 1.2}, "frequency_below_which_heat_is_carried_in_100_nm_grains_cm-1": {"50%": 52, "90%": 221}, "percent_of_heat_by_the_lowest_three_branches_in_100_nm_grains": 55, "lattice_thermal_diffusivity_mm2_per_s": 0.44, "isochoric_heat_capacity_MJ_per_m3_K": 2.7, "heat_carriers": {"median_free_path_nm": 8.5, "median_speed_km_per_s": 2.8, "median_lifetime_ps": 3.0, "percent_of_heat_capacity_that_carries_half_the_heat": 0.45}, "frequency_below_which_heat_is_carried_cm-1": {"50%": 51, "90%": 187}, "percent_of_heat_by_frequency_cm-1": {"0 to 50": 41, "50 to 100": 41, "100 to 150": 6, "150 to 200": 3, "200 to 250": 2, "250 to 300": 1, "300 to 350": 1, "over 350": 5}, "percent_of_heat_by_branch": {"1": 22, "2": 29, "3": 7, "4": 5, "5": 2, "6": 0, "7 to 216": 34}, "modes_that_carry_the_most_heat": [{"branch": 3, "at": "q = (0, 0, 1/5)", "equivalent_wavevectors": 2, "frequency_cm-1": 52, "speed_km_per_s": 5.4, "lifetime_ps": 4.5, "percent_of_heat": 5.7}, {"branch": 2, "at": "q = (0, 1/3, 1/5)", "equivalent_wavevectors": 4, "frequency_cm-1": 42, "speed_km_per_s": 3.1, "lifetime_ps": 6.6, "percent_of_heat": 5.4}, {"branch": 2, "at": "q = (0, 1/3, 0)", "equivalent_wavevectors": 2, "frequency_cm-1": 30, "speed_km_per_s": 3.2, "lifetime_ps": 10, "percent_of_heat": 5.2}, {"branch": 1, "at": "q = (0, 1/3, 0)", "equivalent_wavevectors": 2, "frequency_cm-1": 26, "speed_km_per_s": 2.8, "lifetime_ps": 11, "percent_of_heat": 4.3}, {"branch": 2, "at": "q = (1/3, 0, 0)", "equivalent_wavevectors": 2, "frequency_cm-1": 38, "speed_km_per_s": 3.0, "lifetime_ps": 6.8, "percent_of_heat": 4.2}, {"branch": 1, "at": "q = (0, 0, 1/5)", "equivalent_wavevectors": 2, "frequency_cm-1": 26, "speed_km_per_s": 3.0, "lifetime_ps": 11, "percent_of_heat": 4.1}, {"branch": 2, "at": "q = (1/3, 0, 1/5)", "equivalent_wavevectors": 4, "frequency_cm-1": 49, "speed_km_per_s": 3.2, "lifetime_ps": 4.1, "percent_of_heat": 4.1}, {"branch": 14, "at": "q = (1/3, 1/3, 0)", "equivalent_wavevectors": 4, "frequency_cm-1": 85, "speed_km_per_s": 4.1, "lifetime_ps": 2.3, "percent_of_heat": 4.0}], "heat_capacity_weighted_anharmonic_linewidth_percent_of_frequency": 4.8, "cubic_forces_at_classical_thermal_displacements_percent_of_harmonic": 19, "four_phonon_percent_of_heat_carrying_phonons_scattering": 20, "tunnelling_percent_of_conductivity": 43}, "structure": {"cell": {"a": 9.804, "b": 12.632, "c": 7.704}, "sites": [["La", "4c", 0.0101, 0.25, 0], ["La", "4d", 0.0053, 0.0049, 0.25], ["La", "4d", 0.3602, 0.8218, 0.25], ["La", "8e", 0.3456, 0.0853, 0.0035], ["B", "4d", 0.2441, 0.2588, 0.25], ["B", "4d", 0.4336, 0.5855, 0.25], ["B", "8e", 0.2263, 0.6288, 0.094], ["N", "4d", 0.1541, 0.3533, 0.25], ["N", "4d", 0.16, 0.6758, 0.25], ["N", "4d", 0.1785, 0.1533, 0.25], ["N", "4d", 0.3916, 0.2735, 0.25], ["N", "4d", 0.4669, 0.0022, 0.25], ["N", "8e", 0.1426, 0.5865, 0.5392], ["N", "8e", 0.3758, 0.6205, 0.0832]], "relaxed_in": "r²SCAN", "starting_structure": "a calculated one from the Materials Project"}, "ground_state": {"method": "r²SCAN", "program": "dft", "energy_above_hull_meV_per_atom": 3, "magnetic_order": "none"}, "notes_on_the_results": {"notes": ["The conductivity would be 17% higher without four-phonon scattering, and unchanged in the relaxation-time approximation.", "Our own correction for the longest sound waves, which phono3py's mesh samples poorly, gives 13% of the conductivity.", "The grains' walls are taken to scatter every phonon. The conductivity in grains includes 0.51 W/(m K) of tunnelling, which was calculated again with the walls' scattering added to the modes' widths. The values by axis within one grain include tunnelling.", "Tunnelling isn't calculated again for the mean values without four-phonon scattering and with one isotope of each element, but is held at 0.51 W/(m K).", "By the fitted force constants, the lowest optical mode at Γ is 57 cm⁻¹, moving the atoms mostly along c, with 88% of its kinetic energy on La (75% on La4); and the lowest mode of the waves that double the cell, at q = (0, 1/2, 0), is 38 cm⁻¹, moving the atoms mostly along c, with 83% of its kinetic energy on La (41% on La4 and 14% on La2) and 13% on N. Under 40 cm⁻¹ the fit can be off by tens of cm⁻¹, and can hide a weak instability. A mode can be low because its atoms are heavy, so these shares needn't show which atom is held most loosely.", "At 600 K its phonons are strongly damped. Heat then also shifts their frequencies, which is left out, and can change the value by a third or more.", "A separate calculation of its harmonic spectrum, by frozen waves, found no imaginary mode at its own wavevectors."]}, "run_times": {"this_property": ["Drawing of randomly displaced supercells: 12 s on 4 vCPUs (Intel Xeon).", "r²SCAN single point, 40 runs: from 22 s (288 atoms, 1 k-point) to 5.4 min (360 atoms, 2×2×2 k-mesh) on 16 vCPUs, summing to 58 min.", "r²SCAN DFPT permittivity and Born charges with their ground state (72 atoms, 24 k-points, further k-points of its own for the field's response): 3.1 min on 16 vCPUs (Intel Xeon).", "phono3py and FourPhonon, phonon Boltzmann transport with three-phonon scattering and randomly sampled four-phonon processes, after a fit of force constants to given forces (72 atoms, 45 three-phonon q-points): 21 min on 16 vCPUs (AMD EPYC).", "Together these used 22 vCPU-hours."]}}